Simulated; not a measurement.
{"formula": "VCrCoGa", "space_group": "F-43m", "property": "magnetic ground state among collinear orders", "method": {"name": "r²SCAN", "program": "dft", "known_error": "On metals of V to Ni other than oxides and halides in our tests, it told rightly whether a magnet has a net moment or is an antiferromagnet in 82 of 96, made strong magnets' net moments 14% too large on average, and gave moments to 13 of 22 that have no magnetic order. Its competing phases and elements may have used any of our builds. Put on one zero, their energies agreed within 0.13 meV per atom in nine of ten, but about one magnetic run in fifty ended in another state."}, "notes": ["The moments are spins alone, and a site's is that within a sphere whose radius is about 0.4 of its atom's shortest bond.", "Moments that are too large can reverse the polarisation's sign, as they do in iron.", "r²SCAN puts the magnetic metals Cr, Fe and Co too low in energy beside many of their compounds, so one that has been made can seem unstable, most of all where that element is among its competing phases.", "In our tests r²SCAN made most magnetic metals' net moments too large, a few by over half. A weak moment can be several times too large, and even a large one may not be real."], "caution": "Some of these results are doubtful; see the notes after them.", "structure": {"cell": {"a": 5.831}, "sites": [["V", "4a", 0, 0, 0], ["Cr", "4c", 0.25, 0.25, 0.25], ["Co", "4d", 0.75, 0.75, 0.75], ["Ga", "4b", 0.5, 0.5, 0.5]], "relaxed_in": "r²SCAN", "starting_structure": "a calculated one from the Open Quantum Materials Database"}, "values": {"magnetic_order": "ferrimagnetic", "kind_of_order_is_decided_in_this_method": true, "net_moment_μB_per_formula_unit": 0.99, "magnetisation_T": 0.23, "site_moments_μB": {"V": -1.18, "Cr": 2.16, "Co": -0.06}, "spin_polarisation_at_fermi_level_percent": -97, "list_of_orders": [{"order": "the ground state's order (spins opposed in all of the Cr–V pairs at 2.52 Å)", "energy_meV_per_magnetic_atom": 0}, {"order": "spins opposed in 3/4 of the Cr–V pairs at 2.52 Å and half of the Co–Cr pairs at 2.91 Å (0.7 μB on V, 1.5 μB on Cr and 0.7 μB on Co)", "energy_meV_per_magnetic_atom": 104}, {"order": "spins opposed in 1/3 of the Co–Cr pairs at 2.91 Å (no moment on V, 1.2 μB on Cr and 0.7 μB on Co)", "energy_meV_per_magnetic_atom": 132}]}, "ground_state": {"method": "r²SCAN", "program": "dft", "energy_above_hull_meV_per_atom": 130}, "notes_on_the_results": {"notes": ["By their coarse meshes of k-points, the list's energies can be several meV off.", "The polarisation is averaged over about 0.1 eV, and is negative since it favours the minority spin.", "Spins are opposed in all of the Cr–V pairs at 2.52 Å.", "This is the lowest state found from eight collinear starts. The list's distances and energies, per V or Cr atom, are from rougher runs with fewer k-points, on the structure relaxed from parallel spins. Some spins of a parallel start turned over by themselves, so there is no relaxed parallel state to compare with. The list leaves out the state without moments, which lies at +177.", "It isn't a half-metal: the majority spin has a gap of 0.23 eV, but the Fermi level lies 0.14 eV below it."]}}